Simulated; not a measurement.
{"series": "Reduction of Mo(VI) with 4 × fluoride, at a net charge of q, to Mo(V), with a proton for each electron", "what_changes": "the net charge q, by protons", "about": "These values are gathered from the members' own records, and the series may have further members that aren't given here. A pair of members is compared in the methods that have both. The methods disagree on it if two put it in opposite orders, each by more than any stated margin, and it's otherwise too close to tell if one is within that margin. Signs are counted likewise. A percentage is null where the mean size is within the margin. Agreement between methods doesn't show that they're right.", "quantities": [{"quantity": "standard potential against the hydrogen electrode, in V, with no outer waters", "methods_and_checks": ["Single points in def2-TZVPD and SMD water, with any CCSD(T) in a local approximation (DLPNO) and near its basis limit, on B3LYP-D4's structures and vibrations of the lowest forms that a learned potential proposed, at 25 °C. Each species' form was chosen by ωB97M-V, allowing for outer waters, and so needn't be its lowest without them, or in another method. Against 76 potentials that were measured, or follow from measured constants, ωB97M-V's values with no outer waters were 0.47 V off on average (83% of their mean size), with a mean error of +0.43. The other methods' average misses were: PBE0-D3(BJ) 0.36, r²SCAN-D4 0.27, LC-ωPBE-D3(BJ) 0.44, CCSD(T) 0.29 (on 12). Between like-charged cases that differ only in the ion or the ligand, the 104 changes were off by 29% of their measured mean size, and 99% of the 83 of 0.2 V or more had the right sign. Within one oxidation state, the 46 changes were off by 18% of their measured mean size, and 100% of the 35 of 0.2 V or more had the right sign. The check of ωB97M-V, whose marks were 0.3 V, 50% and 85%, was missed."], "members": [{"member": "q = 0", "note": "[MoOF₄(H₂O)] + H⁺ + e⁻ ⇌ [MoOF₃(HF)(H₂O)].", "ωB97M-V": 0.47, "PBE0-D3(BJ)": 0.33, "r²SCAN-D4": -0.17, "LC-ωPBE-D3(BJ)": 0.49}, {"member": "q = −1", "note": "[MoOF₄(OH)]⁻ + H⁺ + e⁻ ⇌ [MoOF₄(H₂O)]⁻.", "ωB97M-V": 0.99, "PBE0-D3(BJ)": 0.8, "r²SCAN-D4": 0.33, "LC-ωPBE-D3(BJ)": 1.06}, {"member": "q = −2", "note": "[MoO₂F₄]²⁻ + H⁺ + e⁻ ⇌ [MoOF₄(OH)]²⁻.", "ωB97M-V": 0.36, "PBE0-D3(BJ)": 0.2, "r²SCAN-D4": -0.18, "LC-ωPBE-D3(BJ)": 0.43}], "agreement": {"margin": 0.05, "all methods": {"on_each_member's_sign": {"agree": 1, "disagree": 2}, "on_each_pair's_order": {"agree": 2, "disagree": 0, "too_close_to_tell": 1}}, "PBE0-D3(BJ) against ωB97M-V": {"on_each_member's_sign": {"agree": 3, "disagree": 0}, "on_each_pair's_order": {"agree": 3, "disagree": 0}, "mean_difference": -0.163, "mean_absolute_difference_as_percent_of_the_mean_size": 26.9, "mean_absolute_difference_in_changes_between_members_as_percent_of_their_mean_size": 7.9}, "r²SCAN-D4 against ωB97M-V": {"on_each_member's_sign": {"agree": 1, "disagree": 2}, "on_each_pair's_order": {"agree": 2, "disagree": 0, "too_close_to_tell": 1}, "mean_difference": -0.613, "mean_absolute_difference_as_percent_of_the_mean_size": 101.1, "mean_absolute_difference_in_changes_between_members_as_percent_of_their_mean_size": 19.0}, "LC-ωPBE-D3(BJ) against ωB97M-V": {"on_each_member's_sign": {"agree": 3, "disagree": 0}, "on_each_pair's_order": {"agree": 3, "disagree": 0}, "mean_difference": 0.0533, "mean_absolute_difference_as_percent_of_the_mean_size": 8.8, "mean_absolute_difference_in_changes_between_members_as_percent_of_their_mean_size": 7.9}}}]}